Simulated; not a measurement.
{"series": "Core levels of the products of the adsorption of GaMe3 on bare Al₂O₃", "what_changes": "its form and face", "about": "These values are gathered from the members' own records, and the series may have further members that aren't given here. A pair of members is compared in the methods that have both. The methods disagree on it if two put it in opposite orders, each by more than any stated margin, and it's otherwise too close to tell if one is within that margin. Signs are counted likewise. A percentage is null where the mean size is within the margin. Agreement between methods doesn't show that they're right.", "quantities": [{"quantity": "Ga 2p3/2 binding energy from the clean face's vacuum level, in eV", "methods_and_checks": ["Plane-wave PAW DFT in VASP 6.6.1, as the difference of total energies with and without a core hole, corrected on a surface for the hole's periodic images. Each functional takes the same structure, which r²SCAN+rVV10 in our DFT code relaxed, mostly from a learned potential's proposal. Each element's binding energies are tied to one measured line, so the functionals' agreement on their size shows little, and it's their changes between members that test them. The runs have a frozen core, and on our test molecules r²SCAN's 2p shifts of Al, Si, P and S were on average 6 to 7% larger than all-electron PySCF's, by up to 0.6 eV, and some metals' were off by as large a share or more. A small shift whose initial- and final-state parts nearly cancel can be off by a larger one. A member with unlike atoms of an element gives the sort that its note names. Unless the quantity names an element, that atom can be of another element from one member to the next, as the one that binds comes first. Outside metals each face has its own zero, its vacuum level, so a change of binding energy between faces includes that of their potentials, and spectra wouldn't show it as it stands. Members can differ in their site and coverage, and their own records have the known errors."], "members": [{"member": "bare α-Al₂O₃(0001)", "note": "2p3/2 of Ga in CH3Ga, bonded to C, and to 3 O of the surface; its sort is unchecked against measurements", "r²SCAN": 1122.92, "HSE06": 1122.97, "PBEsol": 1122.76}, {"member": "bare amorphous Al₂O₃", "note": "2p3/2 of Ga in C2H6Ga, bonded to 2 C, and to 2 O of the surface; its sort is unchecked against measurements", "r²SCAN": 1122.9, "HSE06": 1122.94, "PBEsol": 1122.74}], "agreement": {"margin": 0.1, "all methods": {"on_each_member's_sign": {"agree": 2, "disagree": 0}, "on_each_pair's_order": {"agree": 0, "disagree": 0, "too_close_to_tell": 1}}, "HSE06 against r²SCAN": {"on_each_member's_sign": {"agree": 2, "disagree": 0}, "on_each_pair's_order": {"agree": 0, "disagree": 0, "too_close_to_tell": 1}, "mean_difference": 0.045, "mean_absolute_difference_as_percent_of_the_mean_size": 0.0, "mean_absolute_difference_in_changes_between_members_as_percent_of_their_mean_size": null}, "PBEsol against r²SCAN": {"on_each_member's_sign": {"agree": 2, "disagree": 0}, "on_each_pair's_order": {"agree": 0, "disagree": 0, "too_close_to_tell": 1}, "mean_difference": -0.16, "mean_absolute_difference_as_percent_of_the_mean_size": 0.0, "mean_absolute_difference_in_changes_between_members_as_percent_of_their_mean_size": null}}}, {"quantity": "shift from free GaMe3's Ga bonded to 3 C, in eV", "methods_and_checks": ["Plane-wave PAW DFT in VASP 6.6.1, as the difference of total energies with and without a core hole, corrected on a surface for the hole's periodic images. Each functional takes the same structure, which r²SCAN+rVV10 in our DFT code relaxed, mostly from a learned potential's proposal. Each element's binding energies are tied to one measured line, so the functionals' agreement on their size shows little, and it's their changes between members that test them. The runs have a frozen core, and on our test molecules r²SCAN's 2p shifts of Al, Si, P and S were on average 6 to 7% larger than all-electron PySCF's, by up to 0.6 eV, and some metals' were off by as large a share or more. A small shift whose initial- and final-state parts nearly cancel can be off by a larger one. A member with unlike atoms of an element gives the sort that its note names. Unless the quantity names an element, that atom can be of another element from one member to the next, as the one that binds comes first. Outside metals each face has its own zero, its vacuum level, so a change of binding energy between faces includes that of their potentials, and spectra wouldn't show it as it stands. Members can differ in their site and coverage, and their own records have the known errors."], "members": [{"member": "bare α-Al₂O₃(0001)", "note": "2p3/2 of Ga in CH3Ga, bonded to C, and to 3 O of the surface; counted from free GaMe3's Ga bonded to 3 C; its sort is unchecked against measurements", "r²SCAN": -0.24, "HSE06": -0.18, "PBEsol": -0.31}, {"member": "bare amorphous Al₂O₃", "note": "2p3/2 of Ga in C2H6Ga, bonded to 2 C, and to 2 O of the surface; counted from free GaMe3's Ga bonded to 3 C; its sort is unchecked against measurements", "r²SCAN": -0.26, "HSE06": -0.22, "PBEsol": -0.34}], "agreement": {"margin": 0.1, "all methods": {"on_each_member's_sign": {"agree": 2, "disagree": 0}, "on_each_pair's_order": {"agree": 0, "disagree": 0, "too_close_to_tell": 1}}, "HSE06 against r²SCAN": {"on_each_member's_sign": {"agree": 2, "disagree": 0}, "on_each_pair's_order": {"agree": 0, "disagree": 0, "too_close_to_tell": 1}, "mean_difference": 0.05, "mean_absolute_difference_as_percent_of_the_mean_size": 20.0, "mean_absolute_difference_in_changes_between_members_as_percent_of_their_mean_size": null}, "PBEsol against r²SCAN": {"on_each_member's_sign": {"agree": 2, "disagree": 0}, "on_each_pair's_order": {"agree": 0, "disagree": 0, "too_close_to_tell": 1}, "mean_difference": -0.075, "mean_absolute_difference_as_percent_of_the_mean_size": 30.0, "mean_absolute_difference_in_changes_between_members_as_percent_of_their_mean_size": null}}}, {"quantity": "C 1s binding energy from the clean face's vacuum level, in eV", "methods_and_checks": ["Plane-wave PAW DFT in VASP 6.6.1, as the difference of total energies with and without a core hole, corrected on a surface for the hole's periodic images. Each functional takes the same structure, which r²SCAN+rVV10 in our DFT code relaxed, mostly from a learned potential's proposal. Each element's binding energies are tied to one measured line, so the functionals' agreement on their size shows little, and it's their changes between members that test them. The runs have a frozen core, and on our test molecules r²SCAN's 2p shifts of Al, Si, P and S were on average 6 to 7% larger than all-electron PySCF's, by up to 0.6 eV, and some metals' were off by as large a share or more. A small shift whose initial- and final-state parts nearly cancel can be off by a larger one. A member with unlike atoms of an element gives the sort that its note names. Unless the quantity names an element, that atom can be of another element from one member to the next, as the one that binds comes first. Outside metals each face has its own zero, its vacuum level, so a change of binding energy between faces includes that of their potentials, and spectra wouldn't show it as it stands. Members can differ in their site and coverage, and their own records have the known errors."], "members": [{"member": "bare α-Al₂O₃(0001)", "note": "1s of C in CH3, bonded to 3 H, and to Al of the surface; its sort is unchecked against measurements", "r²SCAN": 287.83, "HSE06": 287.85, "PBEsol": 287.97}, {"member": "bare amorphous Al₂O₃", "note": "1s of C in CH3, bonded to 3 H, and to Al of the surface; its sort is unchecked against measurements", "r²SCAN": 288.79, "HSE06": 288.84, "PBEsol": 288.89}], "agreement": {"margin": 0.1, "all methods": {"on_each_member's_sign": {"agree": 2, "disagree": 0}, "on_each_pair's_order": {"agree": 1, "disagree": 0}}, "HSE06 against r²SCAN": {"on_each_member's_sign": {"agree": 2, "disagree": 0}, "on_each_pair's_order": {"agree": 1, "disagree": 0}, "mean_difference": 0.035, "mean_absolute_difference_as_percent_of_the_mean_size": 0.0, "mean_absolute_difference_in_changes_between_members_as_percent_of_their_mean_size": 3.1}, "PBEsol against r²SCAN": {"on_each_member's_sign": {"agree": 2, "disagree": 0}, "on_each_pair's_order": {"agree": 1, "disagree": 0}, "mean_difference": 0.12, "mean_absolute_difference_as_percent_of_the_mean_size": 0.0, "mean_absolute_difference_in_changes_between_members_as_percent_of_their_mean_size": 4.2}}}, {"quantity": "shift from free GaMe3's C bonded to 3 H and Ga, in eV", "methods_and_checks": ["Plane-wave PAW DFT in VASP 6.6.1, as the difference of total energies with and without a core hole, corrected on a surface for the hole's periodic images. Each functional takes the same structure, which r²SCAN+rVV10 in our DFT code relaxed, mostly from a learned potential's proposal. Each element's binding energies are tied to one measured line, so the functionals' agreement on their size shows little, and it's their changes between members that test them. The runs have a frozen core, and on our test molecules r²SCAN's 2p shifts of Al, Si, P and S were on average 6 to 7% larger than all-electron PySCF's, by up to 0.6 eV, and some metals' were off by as large a share or more. A small shift whose initial- and final-state parts nearly cancel can be off by a larger one. A member with unlike atoms of an element gives the sort that its note names. Unless the quantity names an element, that atom can be of another element from one member to the next, as the one that binds comes first. Outside metals each face has its own zero, its vacuum level, so a change of binding energy between faces includes that of their potentials, and spectra wouldn't show it as it stands. Members can differ in their site and coverage, and their own records have the known errors."], "members": [{"member": "bare α-Al₂O₃(0001)", "note": "1s of C in CH3, bonded to 3 H, and to Al of the surface; counted from free GaMe3's C bonded to 3 H and Ga; its sort is unchecked against measurements", "r²SCAN": -1.75, "HSE06": -1.74, "PBEsol": -1.7}, {"member": "bare amorphous Al₂O₃", "note": "1s of C in CH3, bonded to 3 H, and to Al of the surface; counted from free GaMe3's C bonded to 3 H and Ga; its sort is unchecked against measurements", "r²SCAN": -0.78, "HSE06": -0.75, "PBEsol": -0.79}], "agreement": {"margin": 0.1, "all methods": {"on_each_member's_sign": {"agree": 2, "disagree": 0}, "on_each_pair's_order": {"agree": 1, "disagree": 0}}, "HSE06 against r²SCAN": {"on_each_member's_sign": {"agree": 2, "disagree": 0}, "on_each_pair's_order": {"agree": 1, "disagree": 0}, "mean_difference": 0.02, "mean_absolute_difference_as_percent_of_the_mean_size": 1.6, "mean_absolute_difference_in_changes_between_members_as_percent_of_their_mean_size": 2.1}, "PBEsol against r²SCAN": {"on_each_member's_sign": {"agree": 2, "disagree": 0}, "on_each_pair's_order": {"agree": 1, "disagree": 0}, "mean_difference": 0.02, "mean_absolute_difference_as_percent_of_the_mean_size": 2.4, "mean_absolute_difference_in_changes_between_members_as_percent_of_their_mean_size": 6.2}}}, {"quantity": "shift from the substrate's own line, of a surface atom that the species has changed, in eV", "methods_and_checks": ["Plane-wave PAW DFT in VASP 6.6.1, as the difference of total energies with and without a core hole, corrected on a surface for the hole's periodic images. Each functional takes the same structure, which r²SCAN+rVV10 in our DFT code relaxed, mostly from a learned potential's proposal. Each element's binding energies are tied to one measured line, so the functionals' agreement on their size shows little, and it's their changes between members that test them. The runs have a frozen core, and on our test molecules r²SCAN's 2p shifts of Al, Si, P and S were on average 6 to 7% larger than all-electron PySCF's, by up to 0.6 eV, and some metals' were off by as large a share or more. A small shift whose initial- and final-state parts nearly cancel can be off by a larger one. A member with unlike atoms of an element gives the sort that its note names. Unless the quantity names an element, that atom can be of another element from one member to the next, as the one that binds comes first. Outside metals each face has its own zero, its vacuum level, so a change of binding energy between faces includes that of their potentials, and spectra wouldn't show it as it stands. Members can differ in their site and coverage, and their own records have the known errors."], "members": [{"member": "bare α-Al₂O₃(0001)", "note": "1s of surface O bonded to 3 Al, and to Ga of the species; its sort is unchecked against measurements", "r²SCAN": 0.63, "HSE06": 0.66, "PBEsol": 0.61}, {"member": "bare amorphous Al₂O₃", "note": "1s of surface O bonded to 2 Al, and to Ga of the species; its sort is unchecked against measurements", "r²SCAN": -0.67, "HSE06": -0.64, "PBEsol": -0.59}], "agreement": {"margin": 0.1, "all methods": {"on_each_member's_sign": {"agree": 2, "disagree": 0}, "on_each_pair's_order": {"agree": 1, "disagree": 0}}, "HSE06 against r²SCAN": {"on_each_member's_sign": {"agree": 2, "disagree": 0}, "on_each_pair's_order": {"agree": 1, "disagree": 0}, "mean_difference": 0.03, "mean_absolute_difference_as_percent_of_the_mean_size": 4.6, "mean_absolute_difference_in_changes_between_members_as_percent_of_their_mean_size": 0.0}, "PBEsol against r²SCAN": {"on_each_member's_sign": {"agree": 2, "disagree": 0}, "on_each_pair's_order": {"agree": 1, "disagree": 0}, "mean_difference": 0.03, "mean_absolute_difference_as_percent_of_the_mean_size": 7.7, "mean_absolute_difference_in_changes_between_members_as_percent_of_their_mean_size": 7.7}}}]}